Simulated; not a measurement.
{"material": "amorphous Ge₃₅Se₆₅", "family": "selector and phase-change alloys", "design": {"base": "Ge", "second": "Se", "second_percent": 65, "third": null, "third_percent": 0, "fourth": null, "fourth_percent": 0}, "nominal_atomic_percent": {"Ge": 35.0, "Se": 65.0}, "method": "One cell of this glass, which learned potentials quenched from the melt and DFT then relaxed. One cell's values scatter about the glass's. The melts were cooled under a load, which was chosen to bring six trial glasses near their measured densities. So fast a quench leaves more disorder than a real glass has, and the composition may really crystallise or unmix. VASP then calculated the cells in r²SCAN+rVV10 at one k-point, without spin. A learned potential proposes how the ions follow a strain or a field, and directions in which it slides are pinned. That can leave one cell's modulus a fifth too high. The moduli are Voigt's averages, an upper bound. Neighbours are counted within 0.4 Å of the sum of their covalent radii but not across four-membered rings, and their means are over the atoms. The mean bond length averages each kind of bond's median. The formation energy is from the elements' crystals and molecules, with no correction. The electrons' responses are plain r²SCAN's. The spectrum is of independent electrons on a finer mesh, with the empty bands raised by HSE06's shift. Tauc's line is fitted where α is 100,000 to 400,000 per cm. The index is at 1550 nm, from that spectrum alone. The index leaves out the defects' absorption, below the Tauc gap or under 0.25 eV in r²SCAN. A nearly gapless cell's index can be a fifth from the others'.", "check_against_measurements": {"summary": "Against measurements on chalcogenide films and glasses, this method's mean error, and its root-mean-square error in a change, were: density 3% low and 4% (32 cases, and 1 with no value); Young's modulus 14% low and 20% (32 cases); index 7% high and 11% (18 cases); dielectric constant κ 4% high and 24% (8 cases, and 2 with no value); Tauc gap 22% low and 29% (27 cases). Over amorphous materials of all sorts, they were 1% high and 2% for 50 bond lengths, and 1% high and 13% for 53 coordination numbers. Between like materials the Tauc gap did no better than predicting no change. There were too few cases to judge dielectric constant κ. No formation energy or thermal conductivity was compared.", "properties": {"density": {"bar": "met", "least_change_taken_as_resolved": "10%"}, "Young's modulus": {"bar": "missed, with an error in a change of 20%, against a bar of 13% and 44% for predicting no change", "least_change_taken_as_resolved": "22%"}, "refractive index": {"bar": "missed, with an error in a change of 11%, against a bar of 3.5% and 22% for predicting no change", "least_change_taken_as_resolved": "13%"}, "mean bond length": {"bar": "missed, with an error in a change of 2.7% among films, against a bar of 2% and 22% for predicting no change", "least_change_taken_as_resolved": "4%"}, "mean coordination number": {"bar": "missed, with an error in a change of 13% (15% among films), against a bar of 10% and 69% for predicting no change", "least_change_taken_as_resolved": "17%"}}, "failed": {"Tauc gap, between like materials": "an error in a change of 29%, against a bar of 9% and 24% for predicting no change"}}, "atoms_in_the_cell": {"Ge": 35, "Se": 65}, "density_g_per_cm3": 4.292, "youngs_modulus_gpa": 16.995, "mean_coordination": 2.7, "mean_bond_length_angstrom": 2.387, "formation_energy_ev_per_atom": -0.202, "bulk_modulus_gpa": 12.56, "shear_modulus_gpa": 6.667, "failures": [], "structure_from_the_learned_potential": {"cubic_cell_side_angstrom": 14.333, "positions_angstrom": {"Ge": [[11.648, 5.556, 11.523], [11.25, 12.202, 8.781], [7.917, 4.627, 1.69], [8.614, 2.844, 5.692], [4.48, 11.945, 13.365], [0.711, 11.326, 0.729], [6.449, 1.19, 5.505], [4.666, 8.67, 0.3], [6.765, 7.087, 4.528], [9.098, 1.949, 12.756], [4.92, 3.965, 4.015], [7.53, 13.579, 12.581], [14.286, 5.913, 9.173], [5.826, 8.442, 7.763], [12.6, 11.198, 12.06], [10.874, 1.897, 1.292], [13.197, 10.22, 5.344], [1.945, 7.771, 1.318], [3.279, 13.348, 6.965], [2.198, 0.424, 0.327], [2.899, 2.475, 12.619], [13.309, 8.053, 3.084], [3.434, 6.991, 8.878], [8.4, 4.384, 12.359], [0.343, 11.769, 8.68], [5.999, 11.976, 6.335], [10.091, 11.097, 6.195], [2.907, 1.1, 3.966], [12.119, 2.484, 4.343], [8.444, 10.522, 4.315], [12.417, 4.697, 6.445], [2.495, 3.749, 9.976], [9.536, 3.867, 9.018], [12.814, 7.865, 13.823], [7.493, 10.788, 0.681]], "Se": [[0.671, 8.909, 13.861], [0.252, 10.021, 3.393], [3.613, 8.368, 6.95], [13.006, 1.679, 2.318], [3.312, 9.571, 2.078], [6.344, 9.409, 4.206], [6.933, 10.551, 7.99], [7.509, 4.474, 10.133], [5.564, 14.086, 7.523], [7.469, 12.67, 4.604], [4.652, 6.293, 3.848], [1.524, 7.396, 10.181], [9.374, 10.907, 2.158], [5.431, 7.648, 9.97], [0.66, 10.224, 6.896], [9.391, 12.973, 7.524], [9.685, 6.386, 12.522], [0.605, 6.353, 2.644], [11.601, 8.03, 1.495], [4.18, 9.747, 12.581], [8.483, 0.594, 10.887], [2.526, 12.644, 9.089], [7.627, 0.845, 0.028], [11.256, 3.373, 10.61], [13.091, 2.396, 6.493], [6.685, 4.945, 13.951], [8.562, 11.465, 13.0], [3.45, 4.775, 8.103], [2.208, 12.751, 13.28], [11.225, 9.938, 7.991], [10.204, 1.025, 4.695], [3.814, 11.541, 5.531], [1.611, 14.027, 2.5], [3.643, 6.532, 0.258], [1.909, 0.719, 6.112], [12.311, 7.019, 9.81], [3.264, 1.57, 10.443], [10.956, 12.587, 11.078], [8.596, 6.353, 3.227], [10.263, 5.389, 7.298], [0.744, 1.872, 13.497], [11.274, 1.208, 13.426], [12.987, 12.287, 14.111], [0.13, 10.548, 10.724], [11.822, 12.046, 4.83], [5.399, 13.242, 11.636], [5.574, 12.16, 1.158], [5.325, 3.213, 6.199], [10.2, 4.187, 1.082], [14.318, 6.073, 6.825], [13.337, 5.607, 13.203], [9.281, 0.59, 2.492], [4.231, 1.578, 0.033], [9.14, 1.85, 7.886], [11.996, 8.165, 5.064], [11.873, 4.829, 4.133], [11.372, 9.162, 12.441], [7.29, 6.806, 6.816], [13.171, 13.481, 8.183], [6.648, 2.897, 2.707], [0.127, 3.625, 9.782], [2.696, 3.371, 3.366], [2.984, 4.765, 12.058], [6.988, 8.47, 0.537], [5.06, 0.251, 3.706]]}}, "structure_relaxed_by_dft": {"cubic_cell_side_angstrom": 14.373, "positions_angstrom": {"Ge": [[11.645, 5.632, 11.641], [11.415, 12.401, 9.0], [7.852, 4.627, 1.704], [8.586, 2.781, 5.757], [4.389, 12.018, 13.213], [0.758, 11.317, 0.791], [6.506, 1.072, 5.536], [4.611, 8.714, 0.154], [6.591, 7.203, 4.387], [9.124, 1.904, 12.848], [4.93, 3.857, 4.058], [7.47, 13.599, 12.428], [14.286, 5.978, 9.261], [5.829, 8.416, 7.739], [12.721, 11.333, 12.183], [10.886, 1.932, 1.375], [13.189, 10.42, 5.455], [1.914, 7.826, 1.286], [3.428, 13.209, 6.96], [2.213, 0.411, 0.3], [2.886, 2.449, 12.566], [13.344, 8.227, 3.159], [3.406, 6.974, 8.844], [8.426, 4.353, 12.442], [0.394, 11.881, 8.778], [6.259, 11.843, 6.297], [9.972, 10.924, 6.616], [3.064, 0.91, 3.949], [12.135, 2.58, 4.428], [8.697, 10.101, 4.002], [12.416, 4.83, 6.525], [2.441, 3.736, 9.894], [9.608, 3.911, 9.072], [12.778, 8.002, 13.921], [7.447, 10.828, 0.342]], "Se": [[0.626, 8.978, 13.891], [0.252, 10.194, 3.477], [3.581, 8.44, 6.983], [13.036, 1.794, 2.396], [3.325, 9.61, 1.995], [6.234, 9.471, 3.955], [6.878, 10.504, 8.156], [7.553, 4.411, 10.191], [5.729, 13.977, 7.502], [7.87, 12.432, 4.713], [4.527, 6.162, 3.878], [1.557, 7.41, 10.233], [9.234, 11.135, 1.74], [5.454, 7.5, 9.914], [0.688, 10.403, 6.933], [9.47, 13.035, 7.887], [9.625, 6.426, 12.564], [0.563, 6.478, 2.666], [11.617, 8.245, 1.581], [4.116, 9.798, 12.455], [8.571, 0.654, 10.879], [2.684, 12.507, 9.099], [7.692, 0.632, 14.359], [11.277, 3.432, 10.747], [13.162, 2.537, 6.557], [6.646, 4.875, 13.978], [8.237, 11.365, 12.538], [3.321, 4.779, 7.984], [2.114, 12.802, 13.254], [11.599, 10.148, 8.465], [10.235, 1.047, 4.779], [4.053, 11.455, 5.495], [1.677, 13.982, 2.471], [3.561, 6.572, 0.164], [2.028, 0.518, 6.078], [12.346, 7.112, 9.954], [3.116, 1.521, 10.363], [11.192, 12.868, 11.316], [8.481, 6.386, 3.186], [10.287, 5.531, 7.443], [0.759, 1.913, 13.561], [11.326, 1.255, 13.546], [13.035, 12.283, 14.318], [0.258, 10.707, 10.876], [11.715, 12.136, 5.126], [5.274, 13.437, 11.545], [5.516, 12.176, 0.921], [5.243, 3.021, 6.243], [10.155, 4.206, 1.128], [14.296, 6.228, 6.914], [13.275, 5.698, 13.38], [9.392, 0.517, 2.564], [4.241, 1.567, 14.316], [9.421, 1.877, 7.906], [12.061, 8.281, 5.138], [11.804, 4.919, 4.219], [11.412, 9.308, 12.495], [7.255, 6.853, 6.642], [13.372, 13.703, 8.394], [6.665, 2.837, 2.718], [0.063, 3.674, 9.837], [2.761, 3.165, 3.329], [3.041, 4.733, 11.969], [6.929, 8.492, 0.339], [5.25, 0.078, 3.691]]}}, "run_times": ["melt and quench on a learned NEP in LAMMPS, and an anneal on PET-MAD-S 1.6, 6 runs (100 atoms): 713 to 1,383 s each on 4 vCPUs (AMD EPYC, Intel Xeon).", "r²SCAN+rVV10 relaxation in VASP, 6 runs (100 atoms): 389 to 2,825 s each on 16 vCPUs (AMD EPYC, Intel Xeon).", "r²SCAN response to a field in VASP, 4 runs (100 atoms): 1,396 to 2,297 s each on 16 vCPUs (AMD EPYC).", "r²SCAN+rVV10 force constants in VASP, 4 runs (100 atoms): 418 to 488 s each on 16 vCPUs (AMD EPYC, Intel Xeon).", "r²SCAN+rVV10 elastic constants in VASP, 6 runs (100 atoms): 781 to 1,011 s each on 16 vCPUs (AMD EPYC, Intel Xeon).", "HSE06 levels in VASP, 4 runs (100 atoms): 139 to 210 s each on 16 vCPUs (AMD EPYC, Intel Xeon).", "r²SCAN optical spectrum in VASP, 4 runs (100 atoms): 366 to 671 s each on 16 vCPUs (AMD EPYC, Intel Xeon)."]}